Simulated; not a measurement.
{"formula": "NiTa2O6", "space_group": "P321", "property": "relaxed structure and formation energy", "method": {"name": "r²SCAN+U (U = 2.4 eV on Ni)", "program": "dft", "known_error": "On oxides and halides with a U in our tests, it missed measured formation enthalpies by 0.03 eV per atom and volumes by 1% on average. Its competing phases and elements may have used one too. Put on one zero, their energies agreed within 0.13 meV per atom in nine of ten, but about one magnetic run in fifty ended in another state."}, "notes": ["A learned potential took the relaxation's first steps, and DFT finished it. No distortion of lower symmetry was looked for, except any that an order of spins or orbitals brings, so the crystal may be unstable against one.", "The values with spin–orbit coupling rest on a further run, with no atom moved and the spins started along c. All the others leave it out.", "The hull is built from a list of measured and predicted phases of these elements, in the same method. Most of those were relaxed by a learned potential and then loosely by DFT, which in a few left the potential's cell as it was.", "The energies of the metals with a U, and of O₂, F₂ and Cl₂, each have a shift that is fitted to measured formation enthalpies.", "A label such as Ni1 counts that element's sites, in the structure's order.", "The formation energy is relative to Ni's fitted energy, bcc Ta and O₂'s fitted energy.", "In our tests on oxides of divalent Mn or Ni, the gap in r²SCAN with a U was mostly too narrow, by up to 1.8 eV.", "With spin–orbit coupling a gap in r²SCAN+U is usually too narrow, so it needn't be nearer the real one than the gap without.", "r²SCAN+U can choose the wrong magnetic order, or give one to a crystal that really has none."], "caution": "Some of these results are doubtful; see the notes after them.", "values": {"formation_energy_eV_per_atom": -2.794, "energy_above_hull_meV_per_atom": 0, "band_gap_eV": 3.37, "gap_is_direct": false, "least_direct_gap_eV": 3.51, "density_g_per_cm3": 8.7, "volume_Å3_per_atom": 10.96, "magnetic_order": "ferrimagnetic", "kind_of_order_is_decided_in_this_method": false, "net_moment_μB_per_formula_unit": 0.67, "formation_energy_with_spin_orbit_eV_per_atom": -2.79, "band_gap_with_spin_orbit_eV": 3.26, "dimensions_of_bonding": 3, "is_polar": false, "nearest_neighbours_Å": {"Ta–O": 1.9, "Ni–O": 2.04}, "neighbours": {"Ni1 and Ni2": "6 O at 2.04 to 2.06 Å [NiO₆ octahedron, angles 84 to 95°]", "Ta1 and Ta2": "6 O at 1.90 to 2.11 Å [TaO₆ octahedron, uneven bonds, angles 79 to 105°]", "O1, O2 and O3": "2 Ta at 1.90 to 2.11 Å and 1 Ni at 2.04 to 2.06 Å"}, "shortest_distances_of_other_pairs_Å": {"Ni–Ta": 3.02, "Ta–Ta": 3.68}, "lowest_mixture_of_other_formulas": [{"formula": "Ta2O5", "space_group": "C2/c", "share_of_atoms": 0.778, "formation_energy_eV_per_atom": -3.196, "structure_is_by_analogy": true}, {"formula": "NiO", "space_group": "Fm-3m", "share_of_atoms": 0.222, "formation_energy_eV_per_atom": -1.234, "structure_is_from": "the Materials Project"}], "energy_above_that_mixture_meV_per_atom": -34}, "measured": ["Measured on Ta2NiO6 (P42/mnm): volume 11.33 Å³/atom (diffraction)."], "structure": {"cell": {"a": 8.646, "c": 4.571}, "sites": [["Ni", "1a", 0, 0, 0], ["Ni", "2d", "1/3", "2/3", 0.4952], ["Ta", "3e", 0.6376, 0, 0], ["Ta", "3f", 0.3034, 0, 0.5], ["O", "6g", 0.1021, 0.5427, 0.7385], ["O", "6g", 0.1103, 0.8796, 0.7643], ["O", "6g", 0.2118, 0.7793, 0.2572]], "relaxed_in": "r²SCAN+U (U = 2.4 eV on Ni)", "before_relaxation": {"source": "a calculated one from the Alexandria database", "space_group": "P321", "cell": {"a": 8.732, "c": 4.607}, "sites": [["Ni", "1a", 0, 0, 0], ["Ni", "2d", "1/3", "2/3", 0.4958], ["Ta", "3e", 0.6384, 0, 0], ["Ta", "3f", 0.304, 0, 0.5], ["O", "6g", 0.1015, 0.5427, 0.7388], ["O", "6g", 0.111, 0.8799, 0.7649], ["O", "6g", 0.2113, 0.7794, 0.2581]]}}, "notes_on_the_results": {"notes": ["Another structure of this formula, a measured one (COD 2002356) in space group P4_2/mnm, lies 1 meV per atom below the crystal, which counts as a tie, and its volume is about 3% larger.", "The magnetic order is undecided, since the lowest states are too close to rank with confidence.", "The gap depends on the order: in r²SCAN+U and on the same k-points, another state, with opposed spins and no net moment, has a gap that is 0.12 eV wider.", "Occupations of the d shells' natural orbitals, out of 1 for each spin, with U = 2.4 eV on Ni: Ni1, majority 1.00 × 3, 0.99 × 2 and minority 0.99 × 3, 0.14 × 2; Ni2, majority 1.00 × 3, 0.99 × 2 and minority 0.99 × 3, 0.14 × 2.", "The band gap runs from the top of the valence bands at a point near k = (0, 0, 0.24) in the majority spin to the bottom of the conduction bands at a point near k = (0.04, 0, 0.29) in the other. At their nearest, the two edges' k-points lie 0.07 Å⁻¹ apart. The least direct gap within one spin lies at a point near k = (0, 0, 0.24). Here k is in the reciprocal axes of the conventional cell."]}, "run_times": {"relaxation_and_ground_state": ["The learned potential PET-OMat, first guess at the structure, which DFT may not use (27 atoms): 7 s on 4 vCPUs (AMD EPYC).", "r²SCAN+U single point, 7 runs (27 atoms): from 13 s (36 k-points, light settings) to 33 s (36 k-points, spin-polarised) on 4 vCPUs (AMD EPYC), summing to 2.9 min.", "r²SCAN+U single point, 12 runs (spin-polarised): from 11 s (27 atoms, 72 k-points, light settings) to 84 s (54 atoms, 100 k-points) on 16 vCPUs (AMD EPYC), summing to 6.8 min.", "r²SCAN+U relaxation (27 atoms, 36 k-points, spin-polarised, 6 steps): 24 s on 16 vCPUs (AMD EPYC).", "r²SCAN+U single point with band energies, 3 runs (27 atoms, 200 k-points, spin-polarised): from 41 s (bands at 19 k-points) to 69 s (bands at 71 k-points) on 16 vCPUs (AMD EPYC), summing to 3.0 min.", "r²SCAN+U+SOC single point with band energies, 2 runs (27 atoms, 36 k-points): 3.5 min (bands at 18 k-points) and 20 min (with a search for the band edges over many further k-points) on 16 vCPUs (AMD EPYC).", "Together these used 9.1 vCPU-hours."]}}